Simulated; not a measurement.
{"formula": "Ba2TaVO6", "space_group": "I4/mmm", "property": "relaxed structure and formation energy", "method": {"name": "r²SCAN+U (U = 1 eV on V)", "program": "dft", "known_error": "On oxides and halides with a U in our tests, it missed measured formation enthalpies by 0.03 eV per atom and volumes by 1% on average. Its competing phases and elements may have used any of our builds. Put on one zero, their energies agreed within 0.13 meV per atom in nine of ten, but about one magnetic run in fifty ended in another state."}, "notes": ["A learned potential took the relaxation's first steps, and DFT finished it. No distortion of lower symmetry was looked for, except any that an order of spins or orbitals brings, so the crystal may be unstable against one.", "The values with spin–orbit coupling rest on a further run, with no atom moved and the spins started along c. All the others leave it out.", "The hull is built from a list of measured and predicted phases of these elements, in the same method. Most of those were relaxed by a learned potential and then loosely by DFT, which in a few left the potential's cell as it was.", "The energies of the metals with a U, and of O₂, F₂ and Cl₂, each have a shift that is fitted to measured formation enthalpies.", "A label such as O1 counts that element's sites, in the structure's order.", "The formation energy is relative to bcc Ba, bcc Ta, V's fitted energy and O₂'s fitted energy.", "Its gap is called direct or indirect in the zone of the magnetic cell, which is twice as large as the crystal's primitive cell and folds its bands.", "In our tests on oxides, the gap in r²SCAN with a U missed measured ones by 0.5 eV on average, and was about as often too wide as too narrow.", "r²SCAN+U can choose the wrong magnetic order, or give one to a crystal that really has none.", "With a U, an order of the d orbitals can distort a crystal far more than it really does."], "caution": "Some of these results are doubtful; see the notes after them.", "values": {"formation_energy_eV_per_atom": -3.226, "energy_above_hull_meV_per_atom": 0, "band_gap_eV": 0.75, "gap_is_direct": false, "least_direct_gap_eV": 0.8, "density_g_per_cm3": 7.52, "volume_Å3_per_atom": 13.3, "magnetic_order": "antiferromagnetic", "kind_of_order_is_decided_in_this_method": true, "net_moment_μB_per_formula_unit": 0.0, "formation_energy_with_spin_orbit_eV_per_atom": -3.225, "band_gap_with_spin_orbit_eV": 0.75, "dimensions_of_bonding": 3, "is_polar": false, "nearest_neighbours_Å": {"Ta–O": 1.99, "V–O": 2.02, "Ba–O": 2.84}, "neighbours": {"Ba": "12 O (4 at 2.84 and 8 at 2.88 Å) [BaO₁₂ cuboctahedron]", "Ta": "6 O (2 at 1.99 and 4 at 2.00 Å) [TaO₆ octahedron]", "V": "6 O (4 at 2.02 and 2 at 2.12 Å) [VO₆ octahedron]", "O1": "1 Ta at 1.99 Å, 1 V at 2.12 Å (Ta–O–V 180°) and 4 Ba at 2.84 Å", "O2": "1 Ta at 2.00 Å, 1 V at 2.02 Å (Ta–O–V 180°) and 4 Ba at 2.88 Å"}, "shortest_distances_of_other_pairs_Å": {"Ba–Ta": 3.51, "Ba–V": 3.51}, "lowest_mixture_of_other_formulas": [{"formula": "Ba3Ta2VO9", "space_group": "P-3m1", "share_of_atoms": 0.75, "formation_energy_eV_per_atom": -3.298, "structure_is_from": "Alexandria"}, {"formula": "Ba3V2O8", "space_group": "R-3m", "share_of_atoms": 0.211, "formation_energy_eV_per_atom": -3.077, "structure_is_from": "the Materials Project"}, {"formula": "BaV10O15", "space_group": "Cmce", "share_of_atoms": 0.035, "formation_energy_eV_per_atom": -2.559, "structure_is_from": "the Materials Project"}, {"formula": "V", "share_of_atoms": 0.004}], "energy_above_that_mixture_meV_per_atom": -14}, "structure": {"cell": {"a": 5.687, "c": 8.227}, "sites": [["Ba", "4d", 0, 0.5, 0.25], ["Ta", "2a", 0, 0, 0], ["V", "2b", 0, 0, 0.5], ["O", "4e", 0, 0, 0.2422], ["O", "8h", 0.2492, 0.2492, 0]], "relaxed_in": "r²SCAN+U (U = 1 eV on V)", "before_relaxation": {"source": "a calculated one from the Alexandria database", "space_group": "Fm-3m", "cell": {"a": 8.205}, "sites": [["Ba", "8c", 0.25, 0.25, 0.25], ["Ta", "4a", 0, 0, 0], ["V", "4b", 0.5, 0.5, 0.5], ["O", "24e", 0.246, 0, 0]]}}, "notes_on_the_results": {"notes": ["The crystal's relaxation began in space group Fm-3m with 10 atoms in the primitive cell, and didn't keep that symmetry.", "Through its 12 O, Ba shares faces with 6 Ba, 4 Ta and 4 V, and corners with 12 Ba. Through its 6 O, Ta shares faces with 8 Ba, and corners with 6 V. Through its 6 O, V shares faces with 8 Ba, and corners with 6 Ta.", "Another structure of this formula, one from Alexandria in space group Fm-3m, lies 2 meV per atom above the crystal, which counts as a tie, and has nearly the same volume.", "The lowest calculated mixture of competing phases rests on the fitted energy of V, with which that metal's compounds are usually off by 0.1 eV for each of its atoms, and seldom by over 0.3. Alloys and other metal-rich compounds of V are left out in r²SCAN+U, and one of them might lower the mixture.", "Against the structure on which the magnetic orders were first compared, the lowest one's relaxation strains the crystal by up to 1.6%.", "Occupations of the d shells' natural orbitals, out of 1 for each spin, with U = 1 eV on V: V, majority 0.98 × 2, 0.27, 0.21, 0.15 and minority 0.22, 0.19, 0.11, 0.08 × 2.", "The electrons with a U may settle in several states, and this is the lowest that a search found in this cell. The orbitals with a U have less symmetry than the starting structure, and the atoms were free to follow."]}, "run_times": {"relaxation_and_ground_state": ["The learned potential PET-OMat, first guess at the structure, which DFT may not use (10 atoms): 7 s on 4 vCPUs (Intel Xeon).", "r²SCAN+U single point, 3 runs (10 atoms, spin-polarised): from 8 s to 13 s (both of those: 4×4×4 k-mesh) on 4 vCPUs (AMD EPYC), summing to 32 s.", "r²SCAN+U search for the lowest filling of the orbitals, 4 runs (spin-polarised, light settings): from 19 s (20 atoms, 8 k-points) to 62 s (10 atoms, 16 k-points) on 4 vCPUs (AMD EPYC), summing to 3.1 min.", "r²SCAN+U single point, 19 runs: from 7 s (10 atoms, 5×5×5 k-mesh, light settings) to 43 s (20 atoms, 64 k-points, spin-polarised, light settings) on 4 vCPUs (AMD EPYC), summing to 4.7 min.", "r²SCAN+U single point, 3 runs (20 atoms, spin-polarised): from 14 s (64 k-points, light settings) to 31 s (216 k-points) on 16 vCPUs, summing to 59 s.", "r²SCAN+U relaxation, 2 runs (10 atoms, 5×5×5 k-mesh, spin-polarised): 18 s (5 steps) and 26 s (7 steps) on 4 vCPUs (AMD EPYC).", "r²SCAN+U relaxation, 5 runs (spin-polarised): from 10 s (10 atoms, 5×5×5 k-mesh, 4 steps) to 37 s (20 atoms, 72 k-points, 9 steps) on 16 vCPUs (AMD EPYC), summing to 95 s.", "r²SCAN+U single point with band energies, 4 runs (20 atoms, spin-polarised): from 11 s (75 k-points, bands at 12 k-points) to 22 s (216 k-points, bands at 79 k-points) on 16 vCPUs (AMD EPYC), summing to 61 s.", "r²SCAN+U+SOC single point with band energies (20 atoms, 75 k-points, bands at 12 k-points): 76 s on 16 vCPUs (AMD EPYC).", "Together these used 1.9 vCPU-hours."]}}